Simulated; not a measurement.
{"formula": "Ba2CoWO6", "space_group": "Fm-3m", "property": "the electronic and static permittivities, Born charges and optical vibrations at Γ", "method": {"name": "the dielectric response, starting from the crystal as relaxed in r²SCAN+D4", "program": "our DFT code", "in_general": "Perturbation theory gives the electronic permittivity and, except in most magnets, the Born charges. Where it can't take the ground state's functional, another stands in. Harmonic vibrations give the ions' part. Against measurements, r²SCAN's electronic permittivity was typically 5% off (HSE06's 2%), at worst 31% high or 66% low, and the top frequency 3%. Across 120 crystals, r²SCAN's static permittivity was typically 4% off below 20, and 21% above. Our DFT code gives the electrons' response and force constants. A repeat uses VASP. Our own scripts take slopes where runs give only forces or Berry phases, impose symmetry and sum rules, find the modes, and apply Gonze and Lee's formulas."}, "structure": {"cell": {"a": 8.084}, "sites": [["Ba", "8c", 0.25, 0.25, 0.25], ["Co", "4a", 0, 0, 0], ["W", "4b", 0.5, 0.5, 0.5], ["O", "24e", 0.2614, 0, 0]], "relaxed_in": "r²SCAN+D4", "starting_structure": "a measured one from the Crystallography Open Database"}, "values": {"electronic_permittivity": null, "static_permittivity": null, "refractive_index": null, "birefringence": null, "lowest_optical_vibration_at_Γ_in_cm⁻¹": null, "highest_vibration_at_Γ_without_the_longitudinal_shift_in_cm⁻¹": null, "highest_vibration_at_Γ_with_the_longitudinal_shift_in_cm⁻¹": null}, "notes_on_the_results": {"notes": ["Permittivity: no result. With an atom moved, the Berry phase couldn't be found, as happens where a gap nearly closes."]}, "run_times": {"this_calculation": ["Our DFT code, r²SCAN+D4 single point with Berry-phase polarisation, stopped by an error, 2 runs (20 atoms, 7×7×7 k-mesh, spin-polarised): 39 to 65 s each on 16 vCPUs (Intel Xeon)."]}}